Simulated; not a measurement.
{"formula": "YZr4N4", "space_group": "I4/m", "property": "surface energy and work function", "of": {"face": "(1 0 0)", "termination": "half a plane of Y, with ZrN at 0.79 Å beneath it as cut"}, "method": {"name": "r²SCAN on a slab", "program": "dft", "known_error": "In our r²SCAN tests, work functions were 0.2 eV too low on average and up to 0.7 (37 faces of 16 crystals), and five elements' mean surface energies within 21% of measurement; compounds' are untested."}, "notes": ["The surface stress is rough: in our test on one face of a metal, it went from 0.8 to 1.9 N/m with the mesh and the thickness.", "The cut leaves half of one plane on each side, and a face that ends in a whole plane can have very different values.", "The cut breaks 23.6 Zr–Zr (3.20 to 3.51 Å), 17.7 Y–Zr (3.20 to 3.38 Å), 11.8 Zr–N (2.21 to 2.34 Å) and 5.9 Y–N (2.41 Å) bonds per nm², for the two new faces together.", "The slab is bare and stoichiometric. A learned potential (PET-OMat) chose its cut and starting positions, from which r²SCAN relaxed it. A reconstruction may have been missed, and no other thickness was tried."], "values": {"surface_energy_J_per_m2": 1.86, "work_function_eV": 2.67, "tensile_surface_stress_averaged_over_directions_N_per_m": 2.7, "outer_atoms_move_out_from_slab_middle_A": {"Y": 0.1}}, "structure": {"cell": {"a": 7.426, "c": 4.574}, "sites": [["Y", "2a", 0, 0, 0], ["Zr", "8h", 0.1847, 0.3888, 0], ["N", "8h", 0.1014, 0.6922, 0]], "relaxed_in": "r²SCAN", "starting_structure": "a calculated one from the Alexandria database", "slab": {"atoms": 54, "thickness_A": 11.1, "surface_cell": {"a": 4.57, "b": 14.85, "gamma": 90.0}}}, "ground_state": {"method": "r²SCAN", "program": "dft", "energy_above_hull_meV_per_atom": 37, "magnetic_order": "none"}, "notes_on_the_results": {"notes": ["Another cut of this face gives 1.9 J/m², as the mean of its two sides."]}, "run_times": {"this_property": ["The learned potential PET-OMat, first guess at the structure, which DFT may not use (9 atoms): 7 s on 4 vCPUs (Intel Xeon).", "The learned potential PET-OMat, screening and relaxations of candidate slabs, 3 runs (at most 112 atoms): from 49 s (1 face) to 2.2 min (14 faces) on 16 vCPUs, summing to 3.9 min.", "r²SCAN relaxation in a fixed cell (45 atoms, 32 k-points, cell with vacuum, 7 steps): 67 s on 16 vCPUs (AMD EPYC).", "r²SCAN single point (45 atoms, 60 k-points, cell with vacuum): 70 s on 16 vCPUs (AMD EPYC).", "r²SCAN single point, 3 runs: from 1.9 min (18 atoms, 936 k-points) to 3.1 min (9 atoms, 1,680 k-points) on 4 vCPUs, summing to 7.5 min.", "r²SCAN relaxation in a fixed cell, 4 runs (cell with vacuum): from 40 s (27 atoms, 40 k-points, 6 steps) to 85 s (54 atoms, 24 k-points, 7 steps) on 16 vCPUs (AMD EPYC), summing to 4.0 min.", "r²SCAN single point, 4 runs (cell with vacuum): from 49 s (27 atoms, 144 k-points) to 67 s (54 atoms, 72 k-points) on 16 vCPUs (AMD EPYC), summing to 3.9 min.", "r²SCAN single point, 2 runs (9 atoms): 2.0 min (1,872 k-points) and 2.4 min (1,728 k-points) on 4 vCPUs (Intel Xeon).", "Together these used 4.5 vCPU-hours.", "These runs were for 5 cuts of its faces together."]}}